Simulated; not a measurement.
{"formula": "GaAs", "space_group": "F-43m", "property": "infrared spectrum", "method": {"name": "r²SCAN, from the harmonic vibrations at Γ and the Born charges", "program": "dft", "known_error": "In our tests of r²SCAN on 200 measured infrared and Raman lines of 41 crystals, half of the frequencies were within 1.6% and nine in ten within 7%, soft ones worst, but no intensity was compared with a measurement."}, "notes": ["By symmetry, the optical modes are T2, seen in both Raman and infrared spectra.", "The lines are at their harmonic, transverse frequencies. Stability away from Γ wasn't calculated. Intensities are areas, averaged over directions and for a mole of the formula as it's written. A relative one has the largest as 100. Only the main shares of the kinetic energy are given."], "values": {"infrared_active_lines": 1, "strongest_line_cm-1": 265, "its_intensity_km_per_mol": 373, "total_intensity_km_per_mol": 373, "highest_polar_longitudinal_frequency_cm-1": 287, "lines": [{"frequency_cm-1": 265, "symmetry": "T2", "relative_intensity": 100, "raman_active": true, "kinetic_energy": "Ga 52%, As 48%"}]}, "measured": ["The measured highest infrared-active phonon that isn't an LO mode is 268 cm⁻¹, at 300 K, by infrared reflectivity, on a single crystal (Chen, Stanford Electronics Laboratories Technical Report No. 5108-1, 1965).", "A measured frequency includes anharmonicity, which a harmonic one leaves out, and a mode that the measurement doesn't see can lie higher.", "Measured: zone-centre LO phonon 8.8 THz (single crystal, 298 K, time-domain terahertz emission).", "Measured: zone-centre LO phonon 292 cm⁻¹ (300 K, Raman).", "Measured: zone-centre LO phonon 292 cm⁻¹ (cubic)."], "structure": {"cell": {"a": 5.666}, "sites": [["Ga", "4a", 0, 0, 0], ["As", "4c", 0.25, 0.25, 0.25]], "relaxed_in": "r²SCAN", "starting_structure": "a measured one from the Crystallography Open Database"}, "ground_state": {"method": "r²SCAN", "program": "dft", "energy_above_hull_meV_per_atom": 0, "magnetic_order": "none"}, "notes_on_the_results": {"notes": ["The measured lines, matched by symmetry and order, are from Zardo et al. (arXiv:0910.5266).", "The Born charges, as means over directions and each element's atoms, are 2.15 for Ga and −2.15 for As. A flat surface's strongest phonon polariton, at which the permittivity is −1, lies at 285 cm⁻¹.", "The remaining notes are on the crystal's structure and ground state.", "At its size, the gap in r²SCAN is typically 20 to 40% too narrow, by our tests, and can be under half the real one."]}, "run_times": {"this_property": ["r²SCAN DFPT Γ-point phonons, permittivity and Born charges with their ground state (2 atoms, 8×8×8 k-mesh, 10×10×10 k-mesh for the field's response in a reduced basis): 42 s on 4 vCPUs (Intel Xeon)."]}}